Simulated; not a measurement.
{"formula": "BaSrMn2O6", "space_group": "P6_3/mmc", "property": "phonon spectrum", "method": {"name": "harmonic phonons by finite displacements in r²SCAN+U", "program": "The DFT code for the forces and phonopy 4.13 for the interpolation, with our own scripts for the force constants and sums", "known_error": "In our tests of r²SCAN on magnetic insulators, mostly with a U, the highest optical frequency at Γ, without any longitudinal shift, was typically 1% from the measured one and at worst 35% (17 crystals), and the entropy, which lacks the spins' part, up to 22% too low (4)."}, "notes": ["The force constants are from frozen waves at 4 distinct wavevectors, on a superlattice that is at least 11 Å across.", "The LO–TO splitting is from Born charges and ε∞ found by perturbation theory with PBEsol+U, on the crystal as relaxed in PBEsol+U, with a U of 3.9 eV on Mn, so the longitudinal modes and the highest frequency are less sure than the rest.", "The sums over the modes are given whether or not the crystal survives to each temperature, and leave out anharmonicity, thermal expansion and the spins' part.", "An instability between the calculated wavevectors could be missed, as could a weak one to a uniform strain.", "The Debye temperature is that of a Debye spectrum with the same mean frequency, and can lie far from the usual one, which rests on the sound waves.", "The dispersion's lines are in the reciprocal axes of the conventional cell, and run from Γ up to the wave that doubles the primitive cell. A point with * is interpolated, which is least sure for the lowest branches, and can make a real mode imaginary. At ζ = 0 the longitudinal modes have their shift for that direction.", "The remaining notes are on the crystal's structure and ground state.", "In our tests on oxides, the gap in r²SCAN with a U missed measured ones by 0.5 eV on average, and was about as often too wide as too narrow.", "r²SCAN+U can choose the wrong magnetic order, or give one to a crystal that really has none."], "structure": {"cell": {"a": 5.566, "c": 9.108}, "sites": [["Ba", "2a", 0, 0, 0], ["Sr", "2c", "1/3", "2/3", 0.25], ["Mn", "4f", "1/3", "2/3", 0.6122], ["O", "6g", 0.5, 0, 0], ["O", "6h", 0.8146, 0.6292, 0.25]], "relaxed_in": "r²SCAN+U (U = 1.7 eV on Mn)", "starting_structure": "a calculated one from the Materials Project"}, "values": {"has_imaginary_modes": false, "highest_frequency_cm-1": 771, "optical_frequencies_at_gamma_cm-1": [40, 40, 87, 89, 107, 107, 122, 122, 125, 131, 137, 151, 151, 159, 159, 170, 170, 212, 230, 230, 259, 277, 277, 279, 301, 320, 338, 344, 344, 348, 348, 363, 363, 425, 432, 432, 442, 442, 445, 449, 460, 460, 461, 461, 535, 535, 555, 555, 571, 571, 578, 578, 626, 644, 664, 701, 771], "frequencies_at_zone_boundary_cm-1": {"A": [47, 47, 47, 47, 80, 80, 114, 114, 114, 114, 127, 127, 159, 159, 159, 159, 167, 167, 180, 180, 189, 189, 189, 189, 286, 286, 314, 314, 314, 314, 357, 357, 357, 357, 379, 379, 431, 431, 437, 437, 437, 437, 460, 460, 460, 460, 549, 549, 549, 549, 572, 572, 572, 572, 625, 625, 654, 654, 767, 767], "M": [70, 70, 97, 102, 105, 110, 114, 115, 116, 117, 131, 149, 150, 154, 157, 169, 196, 202, 207, 207, 216, 243, 246, 256, 263, 276, 278, 291, 325, 335, 344, 344, 355, 372, 377, 393, 408, 419, 431, 435, 437, 450, 463, 464, 470, 471, 496, 496, 534, 555, 570, 577, 578, 606, 610, 633, 656, 683, 712, 747], "L": [70, 70, 101, 101, 111, 111, 113, 113, 118, 118, 141, 141, 147, 147, 152, 152, 189, 189, 221, 221, 228, 228, 247, 247, 292, 292, 299, 299, 323, 323, 334, 334, 343, 343, 394, 394, 426, 426, 435, 435, 456, 456, 462, 462, 467, 467, 478, 478, 548, 548, 572, 572, 596, 596, 617, 617, 673, 673, 727, 727]}, "dispersion_cm-1": {"(ζ, 0, 0)": {"ζ = 0": [0, 0, 0, 40, 40, 87, 89, 107, 107, 122, 125, 127, 131, 137, 151, 151, 159, 166, 170, 199, 212, 230, 230, 259, 277, 277, 279, 301, 320, 338, 344, 344, 348, 348, 363, 366, 425, 432, 442, 442, 445, 446, 449, 460, 460, 461, 461, 535, 555, 555, 571, 571, 572, 577, 626, 644, 664, 698, 701, 771], "ζ = 1/4*": [54, 63, 76, 85, 93, 102, 105, 106, 120, 120, 124, 129, 140, 151, 151, 162, 164, 177, 183, 212, 221, 230, 234, 242, 271, 277, 303, 314, 315, 317, 327, 351, 357, 365, 377, 380, 407, 432, 433, 434, 440, 454, 461, 462, 463, 465, 478, 523, 534, 555, 570, 572, 578, 584, 636, 643, 646, 693, 708, 757], "ζ = 1/2": [70, 70, 97, 102, 105, 110, 114, 115, 116, 117, 131, 149, 150, 154, 157, 169, 196, 202, 207, 207, 216, 243, 246, 256, 263, 276, 278, 291, 325, 335, 344, 344, 355, 372, 377, 393, 408, 419, 431, 435, 437, 450, 463, 464, 470, 471, 496, 496, 534, 555, 570, 577, 578, 606, 610, 633, 656, 683, 712, 747]}, "(ζ, ζ, 0)": {"ζ = 0": [0, 0, 0, 40, 40, 87, 89, 107, 107, 122, 125, 127, 131, 137, 151, 151, 159, 166, 170, 199, 212, 230, 230, 259, 277, 277, 279, 301, 320, 338, 344, 344, 348, 348, 363, 366, 425, 432, 442, 442, 445, 446, 449, 460, 460, 461, 461, 535, 555, 555, 571, 571, 572, 577, 626, 644, 664, 698, 701, 771], "ζ = 1/3*": [69, 71, 97, 97, 107, 111, 111, 119, 119, 125, 138, 138, 172, 173, 173, 190, 193, 193, 201, 221, 221, 225, 238, 238, 275, 275, 283, 283, 332, 332, 351, 351, 359, 359, 382, 403, 410, 410, 433, 442, 443, 443, 445, 471, 471, 481, 481, 499, 554, 555, 557, 557, 593, 604, 604, 639, 670, 670, 728, 728], "ζ = 1/2": [70, 70, 97, 102, 105, 110, 114, 115, 116, 117, 131, 149, 150, 154, 157, 169, 196, 202, 207, 207, 216, 243, 246, 256, 263, 276, 278, 291, 325, 335, 344, 344, 355, 372, 377, 393, 408, 419, 431, 435, 437, 450, 463, 464, 470, 471, 496, 496, 534, 555, 570, 577, 578, 606, 610, 633, 656, 683, 712, 747]}, "(0, 0, ζ)": {"ζ = 0": [0, 0, 0, 40, 40, 89, 94, 107, 107, 122, 122, 125, 131, 151, 151, 152, 159, 159, 170, 170, 212, 230, 230, 259, 277, 277, 279, 301, 320, 344, 344, 348, 348, 363, 363, 385, 425, 432, 432, 442, 442, 449, 460, 460, 461, 461, 535, 535, 555, 555, 571, 571, 577, 577, 609, 626, 644, 664, 749, 771], "ζ = 1/4*": [30, 30, 46, 46, 59, 87, 105, 109, 109, 120, 120, 127, 142, 153, 153, 154, 163, 163, 170, 170, 196, 215, 215, 237, 270, 291, 291, 297, 334, 334, 351, 351, 352, 363, 363, 385, 426, 433, 433, 441, 441, 443, 460, 460, 460, 460, 540, 540, 554, 554, 570, 570, 576, 576, 615, 627, 647, 661, 756, 771], "ζ = 1/2": [47, 47, 47, 47, 80, 80, 114, 114, 114, 114, 127, 127, 159, 159, 159, 159, 167, 167, 180, 180, 189, 189, 189, 189, 286, 286, 314, 314, 314, 314, 357, 357, 357, 357, 379, 379, 431, 431, 437, 437, 437, 437, 460, 460, 460, 460, 549, 549, 549, 549, 572, 572, 572, 572, 625, 625, 654, 654, 767, 767]}}, "density_of_states": {"bin_width_cm-1": 40, "percent_of_modes": [0, 4, 11, 9, 7, 6, 3, 6, 8, 4, 7, 11, 2, 4, 6, 3, 3, 2, 2, 0]}, "mean_frequency_cm-1": 341, "mean_frequency_by_element_cm-1": {"Ba": 112, "Sr": 118, "Mn": 337, "O": 417}, "debye_temperature_of_the_mean_frequency_K": 654, "widest_gap_cm-1": 0, "zero_point_energy_meV_per_atom": 63.4, "vibrational_free_energy_meV_per_atom": {"50 K": 63, "100 K": 62, "200 K": 52, "298 K": 34, "600 K": -55, "1000 K": -230}, "vibrational_entropy_J_per_K_mol_atoms": {"50 K": 1.4, "100 K": 5.3, "200 K": 13.5, "298 K": 20.5, "600 K": 35.6, "1000 K": 47.8}, "isochoric_heat_capacity_J_per_K_mol_atoms": {"50 K": 3.3, "100 K": 8.3, "200 K": 15.6, "298 K": 19.4, "600 K": 23.3, "1000 K": 24.3}, "isochoric_specific_heat_at_298_K_J_per_g_K": 0.451, "mean_on_site_force_constant_N_per_m": {"Ba": 121, "Sr": 82, "Mn": 436, "O": 191}, "rms_displacement_along_one_axis_at_298_K_Å": {"Ba": 0.079, "Sr": 0.085, "Mn": 0.055, "O": 0.082}, "rms_displacement_along_one_axis_at_0_K_Å": {"Ba": 0.035, "Sr": 0.042, "Mn": 0.034, "O": 0.057}, "rms_displacement_by_axis_at_298_K_Å": {"Ba": {"c": 0.098, "perpendicular to c": 0.067}, "Sr": {"c": 0.08, "perpendicular to c": 0.088}, "Mn": {"c": 0.052, "perpendicular to c": 0.057}, "O": {"c": 0.082, "perpendicular to c": 0.082}}}, "ground_state": {"method": "r²SCAN+U", "program": "dft", "energy_above_hull_meV_per_atom": 2, "magnetic_order": "antiferromagnetic"}, "notes_on_the_results": {"notes": ["The optical frequencies at Γ are without the shift of the longitudinal modes, which takes none above the highest.", "The zone's boundary is listed only where a wave doubles the cell. The softest mode there has 36% of its kinetic energy on Ba, 28% on O, 20% on Mn and 16% on Sr, and moves the atoms mostly perpendicular to c. O moves furthest.", "The spectrum has no gap wider than 6 cm⁻¹.", "The forces are those of its calculated antiferromagnetic order at 0 K."]}, "run_times": {"this_property": ["r²SCAN+U single point (20 atoms, 144 k-points, spin-polarised): 54 s on 4 vCPUs (AMD EPYC).", "r²SCAN+U single point, 35 runs (spin-polarised): from 24 s (20 atoms, 144 k-points) to 94 s (40 atoms, 72 k-points) on 16 vCPUs (AMD EPYC), summing to 36 min.", "PBEsol+U single point, 2 runs (20 atoms, spin-polarised): 19 s (48 k-points) and 39 s (196 k-points) on 4 vCPUs (AMD EPYC).", "PBEsol+U relaxation (20 atoms, 48 k-points, spin-polarised, 5 steps): 32 s on 4 vCPUs (AMD EPYC).", "PBEsol+U single point with band energies (20 atoms, 196 k-points, bands at 48 k-points, spin-polarised): 21 s on 16 vCPUs (AMD EPYC).", "PBEsol+U single point with band energies (20 atoms, 196 k-points, bands at 3 k-points, spin-polarised): 39 s on 4 vCPUs (AMD EPYC).", "PBEsol+U DFPT permittivity and Born charges with their ground state (20 atoms, 75 k-points, further k-points of its own for the field's response, spin-polarised): 37 s on 16 vCPUs (AMD EPYC).", "phonopy, phonon spectrum and thermal properties from given force constants (20 atoms): 4 s on 4 vCPUs (AMD EPYC).", "phonopy, phonon density of states from given force constants (20 atoms): 2 s on 4 vCPUs (AMD EPYC).", "phonopy, phonon dispersion from given force constants (20 atoms): 2 s on 4 vCPUs (AMD EPYC).", "Together these used 10 vCPU-hours."]}}